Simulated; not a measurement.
{"formula": "Na3Al(SO4)3", "space_group": "R-3", "property": "spin–orbit splittings at the band edges", "method": {"name": "r²SCAN with spin–orbit coupling", "program": "dft", "known_error": "In our tests on 11 semiconductors with no atom heavier than tellurium, r²SCAN's split-off energies were typically 5% under the measured ones (in Carrier and Wei, arXiv:cond-mat/0403409), while its gaps are usually too narrow, and its spin splittings have had only one test against measurement (Sakano et al., arXiv:1205.3005)."}, "notes": ["The bands, and so the gap, were made self-consistent with spin–orbit coupling, with no atom moved.", "The crystal has an inversion, which with time reversal keeps every level twofold, so no band's spins are split.", "Coordinates of k are in the reciprocal axes of the conventional cell.", "The remaining notes are on the crystal's structure and ground state.", "The gap in r²SCAN is typically 20 to 30% too narrow, by our tests."], "structure": {"cell": {"a": 13.262, "c": 8.943}, "sites": [["Na", "18f", 0.0263, 0.44, 0.3234], ["Al", "3a", 0, 0, 0], ["Al", "3b", 0, 0, 0.5], ["S", "18f", 0.0231, 0.1816, 0.2418], ["O", "18f", 0.0151, 0.8886, 0.616], ["O", "18f", 0.0317, 0.746, 0.7572], ["O", "18f", 0.0321, 0.9012, 0.8854], ["O", "18f", 0.0876, 0.5697, 0.8942]], "relaxed_in": "r²SCAN", "starting_structure": "a guess, made by putting other elements into another crystal's structure, and relaxing or resizing it with learned potentials"}, "values": {"r²SCAN_gap_without_the_coupling_eV": 6.54, "r²SCAN_gap_with_the_coupling_eV": 6.53, "valence_top_at": "zone-boundary point k = (0, 1, 0.5)", "conduction_bottom_at": "Γ", "valence_spin_splitting_meV": 0, "valence_spin_splitting_coefficient_α_eV_Å": 0, "conduction_spin_splitting_meV": 0, "conduction_spin_splitting_coefficient_α_eV_Å": 0}, "ground_state": {"method": "r²SCAN", "program": "dft", "energy_above_hull_meV_per_atom": 0, "magnetic_order": "none"}, "notes_on_the_results": {"notes": ["Without the coupling, neither edge is a threefold level that lies clear of the other bands, so no split-off energy is given."]}, "run_times": {"this_property": ["r²SCAN+SOC single point with band energies (38 atoms, 3×3×3 k-mesh, with a search for the band edges over many further k-points): 27 s on 16 vCPUs (Intel Xeon)."]}}